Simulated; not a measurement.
{"formula": "Gd3ReO8", "space_group": "P2_1/c", "property": "refractive index and optical absorption", "method": {"name": "r²SCAN by independent particles, moved to HSE06's gap, without excitons, local fields, phonons or spin–orbit coupling", "program": "dft", "known_error": "We have no test on magnets, and in our tests on 54 other crystals with direct gaps over 1.2 eV, it missed the refractive index measured below the gap by 3% on average."}, "notes": ["In a magnet one shift for all transitions is crude, and those within an ion's own shell, which colour many such crystals, are missing. If p, d or f levels of Re form a band edge, spin–orbit coupling mixes them, which can brighten a weak or forbidden transition, though not one that parity forbids, and can shrink the spread between polarisations. r²SCAN misplaces the f levels of Gd, so the transitions from or to them are unreliable.", "Spin–orbit coupling, which is left out, narrows the band gap by an estimated 0.06 eV, and may move the onsets by as much.", "The onsets share the error of HSE06's gap. In our tests on 25 oxides of early transition metals to which it gave 2 to 4 eV, HSE06 missed the measured gap, mostly an edge of absorption, by 0.4 eV on average, and was usually too wide.", "The remaining notes are on the crystal's structure and ground state.", "The gap in r²SCAN is typically 20 to 30% too narrow, by our tests.", "r²SCAN can choose the wrong magnetic order, or give one to a crystal that really has none."], "caution": "The crystal's structure or ground state is in some doubt; see the notes after the results.", "structure": {"cell": {"a": 7.292, "b": 6.059, "c": 14.582, "beta": 111.15}, "sites": [["Gd", "4e", 0.0962, 0.2412, 0.2012], ["Gd", "4e", 0.1611, 0.2016, 0.4455], ["Gd", "4e", 0.3939, 0.6892, 0.3334], ["Re", "4e", 0.3211, 0.7452, 0.0903], ["O", "4e", 0.0892, 0.6966, 0.9815], ["O", "4e", 0.1468, 0.0279, 0.8413], ["O", "4e", 0.1688, 0.6505, 0.1693], ["O", "4e", 0.1867, 0.528, 0.827], ["O", "4e", 0.2497, 0.0417, 0.0957], ["O", "4e", 0.3771, 0.051, 0.5895], ["O", "4e", 0.4699, 0.2047, 0.7885], ["O", "4e", 0.4748, 0.699, 0.5205]], "relaxed_in": "r²SCAN", "starting_structure": "a measured one from the Crystallography Open Database"}, "values": {"refractive_index_at_long_wavelengths": 2.36, "electronic_permittivity": 5.57, "refractive_index_at_589_nm": 2.5, "refractive_index_at_589_nm_by_polarisation": {"along c": 2.47, "perpendicular to the bc plane": 2.5, "along b": 2.52}, "birefringence_at_long_wavelengths": 0.045, "birefringence_at_589_nm": 0.057, "abbe_number": 12, "onset_of_direct_absorption_at_1_per_μm_eV": 3.14, "onset_above_band_gap_eV": 0.11, "onset_of_direct_absorption_at_10_per_μm_eV": 3.39, "direct_absorption_at_589_nm_per_μm": 0, "efficiency_of_an_ideal_solar_cell_0.5_μm_thick_by_direct_absorption_percent": 3.1}, "ground_state": {"method": "r²SCAN", "program": "dft", "energy_above_hull_meV_per_atom": 0, "magnetic_order": "antiferromagnetic", "kind_of_order_is_decided_in_this_method": false}, "notes_on_the_results": {"notes": ["Every transition is moved up by 0.94 eV, which makes the least direct gap 3.08 eV, as in HSE06. The band gap in HSE06 is 3.03 eV, and without phonons nothing is absorbed between the two.", "The transition across r²SCAN's least direct gap, at Γ, is weak: its Kane energy 2|p|²/m is 0.06 eV, as a mean over polarisations. The first transition at that point whose mean Kane energy is 1 eV or more lies 1.66 eV higher.", "Some polarisation reaches 1 per μm at 3.10 eV, and at 3.21 eV all of them do, a spread of 0.11 eV. The first polarisation lies along b and the last at 6° from c, 90° apart. In between, the strongest absorption falls back to 1.5 per μm, at 3.20 eV.", "Up to 10 eV, the mean ε₂, smoothed by 0.1 eV, has a peak of 6.5 at 4.1 eV.", "Sunlight (AM1.5G) offers 1.7 mA/cm² above the band gap of 3.03 eV, of which a film 500 nm thick on a mirror, with no reflection at its front, absorbs 1.2 by direct transitions. With only the radiative loss of a perfect absorber with that gap, a film's efficiency would be 3.1%.", "The remaining notes are on the crystal's structure and ground state.", "Learned potentials relaxed some other structures of this formula and put them higher, and DFT didn't calculate them, so one may still be lower.", "The magnetic order is undecided, since the lowest states are too close to rank with confidence."]}, "run_times": {"this_property": ["HSE06 single point with band energies (48 atoms, 12 k-points, bands at 7 k-points, spin-polarised): 98 s on 32 vCPUs (AMD EPYC).", "r²SCAN single point with independent-particle optics (48 atoms, 60 k-points, 30-point k-mesh for the optics, 531 bands, k·p interpolation between the k-points, spin-polarised): 5.4 min on 16 vCPUs (AMD EPYC).", "r²SCAN single point with independent-particle optics (48 atoms, 60 k-points, 1 k-point for the optics, 230 empty bands, spin-polarised): 12 min on 16 vCPUs (AMD EPYC).", "Together these used 5.4 vCPU-hours."]}}